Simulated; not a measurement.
{"formula": "Fr2AmF8", "space_group": "I4/mmm", "property": "magnetic ground state among collinear orders", "method": {"name": "r²SCAN", "program": "dft", "known_error": "On compounds of Ce, Yb and the actinides in our tests, it told rightly whether a magnet has a net moment or is an antiferromagnet in 29 of 41, and gave moments to 30 of 43 that have no magnetic order."}, "notes": ["The moments are spins alone, and a site's is that within a sphere whose radius is about 0.4 of its atom's shortest bond.", "The values with spin–orbit coupling rest on a further run, with no atom moved and the spins started along c. All the others leave it out.", "Nearly all the compounds of Am and Fr from which the hull is built are copies of like elements' compounds, so a missing competing phase is likelier than usual.", "A partly filled 5f shell has several states in r²SCAN, and a calculation can end in one that is up to 0.1 eV per atom above the lowest, with another gap and another ranking of the magnetic orders. In our tests against measurement, r²SCAN bound trivalent americium too weakly, by about 0.8 eV for each Am atom, and tetravalent by 0.4. So it can make americium divalent where it really isn't.", "The moments on americium are the spins alone, without the orbital moment. In trivalent americium, the usual kind, the orbital moment cancels the spin, so americium may really have no moment.", "r²SCAN puts the filled 5f levels of americium too high and the empty ones too low, so the real gap may be much wider than r²SCAN's, as it was by 1.5 to 2 eV in our tests of three dioxides."], "caution": "Some of these results are doubtful; see the notes after them.", "structure": {"cell": {"a": 7.215, "c": 11.19}, "sites": [["Fr", "4d", 0, 0.5, 0.25], ["Am", "2a", 0, 0, 0], ["F", "16m", 0.1693, 0.1693, 0.1091]], "relaxed_in": "r²SCAN", "starting_structure": "a guess, made by putting other elements into another crystal's structure, with its cell estimated from like compounds, by learned potentials and a fit to DFT's volumes"}, "values": {"magnetic_order": "ferromagnetic", "kind_of_order_is_decided_in_this_method": false, "net_moment_μB_per_formula_unit": 3.0, "magnetisation_T": 0.12, "site_moments_μB": {"Am": 3.21, "F": -0.07}, "with_spin_orbit": {"sizes_of_spin_moments_μB": {"Am": 2.99}, "net_spin_moment_μB_per_formula_unit": 2.88}, "without_it_on_the_same_k_points": {"sizes_of_spin_moments_μB": {"Am": 3.21}, "net_spin_moment_μB_per_formula_unit": 3.0}, "list_of_orders": [{"order": "parallel spins", "energy_meV_per_magnetic_atom": 0}, {"order": "spins opposed in none of the Am–Am pairs at 7.21 Å and all at 7.57 Å", "energy_meV_per_magnetic_atom": 0.1}, {"order": "spins opposed in half of the Am–Am pairs at 7.21 Å and half at 7.57 Å", "energy_meV_per_magnetic_atom": 0.2}, {"order": "spins opposed in all of the Am–Am pairs at 7.21 Å and half at 7.57 Å", "energy_meV_per_magnetic_atom": 0.2}]}, "ground_state": {"method": "r²SCAN", "program": "dft", "energy_above_hull_meV_per_atom": 28}, "notes_on_the_results": {"notes": ["By their coarse meshes of k-points, the list's energies can be several meV off.", "The magnetic order is undecided, since the lowest states are too close to rank with confidence. One of them has opposed spins and no net moment, and the values are for another. The spins lie 7.2 Å or more apart and hardly couple, so they would be paramagnetic at all but the lowest temperatures.", "This is the lowest state found from four collinear starts. The list's distances and energies, per Am, are from rougher runs with fewer k-points, on the structure relaxed from parallel spins. With the full k-points, and relaxed only where that promised a gain, the best other state lies 0.3 meV per Am higher. The gap depends on the order: in r²SCAN and on the same k-points, another state, with opposed spins and no net moment, has a gap that is 0.10 eV wider."]}}